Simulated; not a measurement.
{"formula": "YCo3Cu2", "space_group": "P6/mmm", "property": "relaxed structure and formation energy", "method": {"name": "r²SCAN", "program": "dft", "known_error": "On magnetic metals in our tests, it missed measured formation enthalpies by 0.08 eV per atom and volumes by 2% on average. Its competing phases and elements may have used any of our builds. Put on one zero, their energies agreed within 0.13 meV per atom in nine of ten, but about one magnetic run in fifty ended in another state."}, "notes": ["A learned potential took the relaxation's first steps, and DFT finished it. No distortion of lower symmetry was looked for, except any that an order of spins or orbitals brings, so the crystal may be unstable against one.", "The hull is built from a list of measured and predicted phases of these elements, in the same method. Most of those were relaxed by a learned potential and then loosely by DFT, which in a few left the potential's cell as it was.", "In our tests the cohesive energies of 22 transition metals missed by 0.4 eV per atom on average, and a compound carries its elements' errors in proportion.", "The states at the Fermi level are averaged over about 0.1 eV.", "The formation energy is relative to hcp Y (ferromagnetic in r²SCAN, unlike the real metal; the moments lower that metal by about 40 meV per Y atom), ferromagnetic fcc Co (lower in r²SCAN than its usual form) and fcc Cu.", "Our list of phases has no other structure of this formula, so none was compared.", "r²SCAN puts the magnetic metals Cr, Fe and Co too low in energy beside many of their compounds, so one that has been made can seem unstable, most of all where that element is among its competing phases. In our tests, the formation energies of CoSb, Co₂P, Zr₂Co, HfCo₂, FeGe, FeSi and Cr₃Si lay about 0.1 to 0.2 eV per atom above measured ones, but those of Pt's alloys with Cr or Fe (CrPt₃, FePt, FePt₃ and Fe₃Pt) lay about as far below.", "r²SCAN can give a metal moments that are too large, or that the real one lacks, and can choose the wrong order."], "structure": {"cell": {"a": 4.872, "c": 4.11}, "sites": [["Y", "1a", 0, 0, 0], ["Co", "3g", 0.5, 0, 0.5], ["Cu", "2c", "1/3", "2/3", 0]], "relaxed_in": "r²SCAN", "before_relaxation": {"source": "a calculated one from the Alexandria database", "space_group": "P6/mmm", "cell": {"a": 4.899, "c": 4.101}, "sites": [["Y", "1a", 0, 0, 0], ["Co", "3g", 0.5, 0, 0.5], ["Cu", "2c", "1/3", "2/3", 0]]}}, "values": {"formation_energy_eV_per_atom": -0.092, "energy_above_hull_meV_per_atom": 43, "cohesive_energy_eV_per_atom": 4.44, "band_gap_eV": 0.0, "states_at_fermi_level_per_eV_per_atom": 0.44, "unenhanced_sommerfeld_coefficient_mJ_per_K2_per_mol_of_atoms": 1.04, "density_g_per_cm3": 7.72, "volume_Å3_per_atom": 14.08, "magnetic_order": "antiferromagnetic", "kind_of_order_is_decided_in_this_method": true, "net_moment_μB_per_formula_unit": 0.0, "dimensions_of_bonding": 3, "is_polar": false, "nearest_neighbours_Å": {"Co–Co": 2.44, "Co–Cu": 2.49, "Y–Cu": 2.81}, "neighbours": {"Y": "6 Cu at 2.81 Å and 12 Co at 3.19 Å", "Co": "4 Co at 2.44 Å, 4 Cu at 2.49 Å and 4 Y at 3.19 Å [icosahedron]", "Cu": "6 Co at 2.49 Å, 3 Y at 2.81 Å and 3 Cu at 2.81 Å"}, "lowest_mixture_of_other_formulas": [{"formula": "YCo11", "space_group": "I4_1/amd", "share_of_atoms": 0.545, "formation_energy_eV_per_atom": -0.06, "structure_is_from": "our own calculations"}, {"formula": "YCu2", "space_group": "Imma", "share_of_atoms": 0.273, "formation_energy_eV_per_atom": -0.244, "structure_is_from": "the Materials Project"}, {"formula": "YCu5", "space_group": "P6/mmm", "share_of_atoms": 0.182, "formation_energy_eV_per_atom": -0.194, "structure_is_from": "the Materials Project"}], "energy_above_that_mixture_meV_per_atom": 43}, "run_times": {"relaxation_and_ground_state": ["The learned potential PET-OMat, first guess at the structure, which DFT may not use (6 atoms): 8 s on 4 vCPUs (AMD EPYC).", "r²SCAN single point, 8 runs: from 7 s (6 atoms, 576 k-points, light settings) to 25 s (6 atoms, 1,200 k-points, spin-polarised) on 4 vCPUs (AMD EPYC), summing to 1.9 min.", "r²SCAN single point, 6 runs (12 atoms, spin-polarised): from 13 s (320 k-points, light settings) to 30 s (384 k-points, light settings) on 16 vCPUs (AMD EPYC), summing to 1.9 min.", "r²SCAN relaxation, 4 runs (spin-polarised): from 11 s (6 atoms, 576 k-points, 5 steps) to 17 s (6 atoms, 576 k-points, 6 steps) on 16 vCPUs (AMD EPYC), summing to 55 s.", "r²SCAN single point with band energies (12 atoms, 600 k-points, bands at 128 k-points, spin-polarised): 26 s on 16 vCPUs (AMD EPYC).", "Together these used 61 vCPU-minutes."]}}